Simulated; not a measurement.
{"formula": "SrLaAl3O7", "space_group": "Cmm2", "property": "band gap under pressure", "method": {"name": "r²SCAN, from cells of slightly less and more volume with the shape and atoms relaxed, at 0 K", "program": "dft", "known_error": "In our tests of r²SCAN on nine mostly stiff crystals without moments, the gap's dE/d ln V was on average 1.0 eV from the measured one and its dE/dP 7 meV per GPa, though a soft crystal's error per GPa can be many times that."}, "notes": ["The remaining notes are on the crystal's structure and ground state.", "The gap in r²SCAN is typically 20 to 30% too narrow, by our tests."], "caution": "Some of these results are doubtful; see the notes after them.", "structure": {"cell": {"a": 11.126, "b": 11.202, "c": 5.23}, "sites": [["Sr", "4d", 0.161, 0, 0], ["La", "4e", 0, 0.3363, 0.0176], ["Al", "4c", 0.25, 0.25, 0.5092], ["Al", "4d", 0.357, 0, 0.547], ["Al", "4e", 0, 0.1431, 0.4715], ["O", "2a", 0, 0, 0.3463], ["O", "2b", 0, 0.5, 0.6904], ["O", "4d", 0.3664, 0, 0.215], ["O", "4e", 0, 0.1496, 0.8021], ["O", "8f", 0.1238, 0.2134, 0.3189], ["O", "8f", 0.2082, 0.3742, 0.6951]], "relaxed_in": "r²SCAN", "starting_structure": "a calculated one from the Materials Project"}, "values": {"gap_slope_with_pressure_meV_per_GPa": null, "gap_slope_with_log_volume_eV": null, "least_direct_gap_slope_with_log_volume_eV": -3.43, "hydrostatic_bulk_modulus_GPa": 118}, "ground_state": {"method": "r²SCAN", "program": "dft", "energy_above_hull_meV_per_atom": 2, "band_gap_eV": 5.1, "magnetic_order": "none"}, "notes_on_the_results": {"notes": ["With 2% less and more volume (steps of 0.02 in ln V), and the shape and atoms relaxed, the pressure changes by +2.46 and −2.26 GPa, which is a bulk modulus of 118 GPa. Each 1% of volume changes a by 0.36%, b by 0.26% and c by 0.38%.", "The r²SCAN gap changes by +71 meV when squeezed and by −81 meV when stretched. Those make no single slope. The squeezed side alone gives a dE/d ln V of −3.54 eV and the stretched side −4.04, and neither counts as a result.", "The least direct gap changes by +66 meV when squeezed and by −71 meV when stretched, so its dE/d ln V is −3.43 eV and its dE/dP is 29.1 meV per GPa."]}, "run_times": {"this_property": ["r²SCAN relaxation in a fixed cell, 6 runs (24 atoms, 128 k-points): from 22 s (3 steps) to 50 s (5 steps) on 16 vCPUs (AMD EPYC), summing to 3.4 min.", "r²SCAN single point with band energies, 3 runs (24 atoms, 24 k-points, bands at 38 k-points): 13 to 14 s each on 16 vCPUs (AMD EPYC), summing to 41 s.", "Together these used 65 vCPU-minutes."]}}